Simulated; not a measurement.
{"property": "migration barrier of a dopant or an impurity", "host": "SiO2", "host_structure": "α-quartz", "guest": "As", "defect": "interstitial As", "charge": -1, "unpaired_electrons": 0, "choice_of_charge": "A rough first look in r²SCAN tried the charges +5, +3, +1 and −1, and set aside +5, for which it had no lowest form that held its carriers. This one was taken as the lowest of the rest over part of the gap. It needn't be the stable one at a given Fermi level.", "definition": "The highest point of the lowest path that was found on which the guest can travel without end in at least one direction, counted from the defect's lowest form (a form is a relaxed local minimum), at a fixed charge and spin. As for diffusion in equilibrium, the path needn't pass through that form, though a guest that starts there has to get out of it first. The guest may take a host atom's site while that atom stays beside it (within 3.3 Å for the lowest form, unless the path has a lower one, and about 4.7 Å on the way, or 0.3 Å more in the larger cell). It leaves out the energy to form the defect, and any trapping at others.", "method": "Plane-wave PAW DFT in our DFT code, on the host's r²SCAN lattice, with the supercell fixed and all atoms free. Forms were relaxed from many starts and joined by climbing-image elastic bands, in r²SCAN at 420 eV, in 72 sites with one mean-value k-point. The search then went on from its low forms and hops in 243 sites with the Γ point. In all it took 232 relaxations and 261 bands in r²SCAN. r²SCAN's barrier is from single points on the deciding structures, at 520 eV with one mean-value k-point. HSE06's adds to each of those the change from r²SCAN to HSE06 in the 72-site cell, where both relaxed the forms and the bands. HSE06 had no search of its own. The barrier has no spin polarisation. Single points at 420 eV, with the searches' k-points, then tested the lowest form and the highest saddle against r²SCAN's triplet and, if that lay under 2.5 eV above, against a start with opposite spins. Warnings about magnetism can come from those. A charged cell has a uniform background, and no correction, which would nearly cancel in a barrier. There is no zero-point, thermal, spin–orbit or added dispersion term.", "known_errors": "Against measured barriers of interstitials, r²SCAN missed 13 in covalent semiconductors, mostly silicon, by 0.11 eV on average (at worst 0.75 too low); 5 of H, Li and He in TiO₂, SnO₂ and In₂O₃ by 0.42 eV on average (at worst 1.15 too low); and 10 loosely measured ones, most in nitrides, by 0.43 eV on average (at worst 1.15 too low). HSE06 did about as well. None was of a halogen or in HfO₂, ZrO₂ or Al₂O₃, and a measured barrier can include trapping or be along a harder direction. The search can miss a lower form or path. A second one, with other random starts and twice the effort, moved 3 of 97 barriers by over 0.1 eV. VASP, on the same structures, came within 0.02 eV of 18 r²SCAN barriers of closed-shell defects in hosts with a gap, on average, and 0.11 at worst.", "migration_barrier_eV": {"r2SCAN": 0.84, "HSE06": null}, "r2SCAN_barrier_is_for_travel": "along [0 0 1]", "why_null": {"HSE06": "In the smaller cell the highest point of its hop was an end that had to be held in place, so HSE06's change wasn't taken at a saddle."}, "directions": {"about": "These are r²SCAN's as relaxed, and those by extent count from form A. Directions and planes are in the conventional cell, and stand for their equivalents, which together may span more dimensions than one path does. All but the lowest had a lighter search, and so are upper bounds.", "r2SCAN_barriers_by_extent_of_travel_eV": {"along [0 0 1]": 0.84, "in all three dimensions": 1.23}}, "path": {"about": "Structures and energies here are r²SCAN's as relaxed, before the final single points, and energies count from form A. A letter stands for all of a form's copies by symmetry, and a hop may be taken either way. Up to five of the lowest forms are listed, with those on the path. Other atoms than those named may lie well off their sites.", "forms": {"A": {"r2SCAN_energy_eV": 0.0, "is": "As between the sites, with a displaced O atom 1.8 Å from it. Nearest to the guest are 1 O at 1.81 Å."}, "B": {"r2SCAN_energy_eV": 0.02, "is": "As 0.7 Å from a site of O, with a displaced O atom 1.8 Å from it. Nearest to the guest are 1 O at 1.82 Å and 2 Si at 2.26 to 2.28 Å."}, "C": {"r2SCAN_energy_eV": 0.03, "is": "As between the sites, with a displaced O atom 1.9 Å from it. Nearest to the guest are 1 O at 1.93 Å and 1 Si at 2.20 Å."}, "D": {"r2SCAN_energy_eV": 0.13, "is": "As 0.9 Å from a site of O, with a displaced O atom 1.9 Å from it. Nearest to the guest are 1 O at 1.93 Å and 2 Si at 2.26 to 2.29 Å."}, "E": {"r2SCAN_energy_eV": 0.18, "is": "As between the sites. Nearest to the guest are 1 O at 1.90 Å and 1 Si at 2.23 Å."}, "F": {"r2SCAN_energy_eV": 0.62, "is": "As between the sites. Nearest to the guest are 1 O at 1.89 Å and 1 Si at 2.28 Å."}}, "hops": [{"hop": 1, "between": ["B", "D"], "largest_moves": "O by 0.6 Å", "r2SCAN_energies_along_it_eV": [0.02, 0.07, 0.18, 0.14, 0.13]}, {"hop": 2, "between": ["F", "D"], "largest_moves": "As by 1.5 Å and O by 1.4 Å", "r2SCAN_energies_along_it_eV": [0.62, 0.65, 0.56, 0.47, 0.38, 0.21, 0.13]}, {"hop": 3, "between": ["E", "F"], "largest_moves": "O by 1.0 Å, O by 0.9 Å and As by 0.8 Å", "r2SCAN_energies_along_it_eV": [0.18, 0.23, 0.34, 0.58, 0.84, 0.72, 0.63, 0.62], "is_the_highest": true}, {"hop": 4, "between": ["D", "E"], "largest_moves": "O by 1.1 Å", "r2SCAN_energies_along_it_eV": [0.13, 0.2, 0.34, 0.21, 0.18]}], "a_sequence_of_hops_that_repeats": [1, 2, 3, 4, 1], "at_the_highest_saddle": "Nearest to the guest are 1 O at 2.06 Å, 1 O at 2.29 Å and 2 Si at 2.29 to 2.39 Å.", "r2SCAN_top_of_the_lowest_path_found_that_passes_through_A_as_relaxed_eV": 0.88}, "r2SCAN_as_relaxed_by_sites_in_the_supercell_eV": {"72": 0.7, "243": 0.84}, "structures": {"about": "The cells are the host's r²SCAN ones. The atoms are those within 4.5 Å of the guest, in Å from it, as r²SCAN relaxed them. The saddle needn't lie beside the lowest form.", "space_group": "P3_221 (154)", "conventional_cell_ang": [[4.921, 0.0, 0.0], [-2.46, 4.262, 0.0], [0.0, 0.0, 5.416]], "supercell_ang": [[-7.381, 12.785, 0.0], [-7.381, -12.785, 0.0], [0.0, 8.523, 16.249]], "lowest_form": ["As 0.00 0.00 0.00", "O 1.22 -0.55 -1.22", "Si -0.22 -2.16 0.69", "Si -1.85 0.20 -1.34", "O 2.42 1.36 -0.37", "O 1.22 -2.35 1.39", "O -1.23 0.86 -2.68", "Si 2.86 -0.08 -1.19", "O 1.21 2.12 1.92", "O -2.82 1.22 -0.53", "O -1.34 2.62 1.25", "O -0.81 0.76 3.06", "O -0.32 -3.20 -0.55", "Si -0.31 2.17 2.43", "O -1.38 -2.48 1.77", "Si 2.23 2.49 0.70", "O -2.77 -1.06 -1.81", "O -0.24 3.15 -1.80", "Si -2.80 2.37 0.62", "Si -0.43 2.20 -3.09", "O 3.80 -0.65 0.09", "O 3.11 -1.45 -2.17", "O 1.66 3.84 -0.01", "Si 2.28 -2.39 2.57", "O 2.18 -1.07 3.51", "O 1.01 1.85 -3.72", "Si -2.82 -2.18 2.41", "O -3.82 -1.68 1.25", "Si 0.69 -4.26 -1.23"], "highest_saddle": ["As 0.00 0.00 0.00", "O 1.35 1.06 1.14", "O -1.71 -1.35 -0.70", "Si -0.80 1.34 1.68", "Si -0.52 -2.33 0.13", "Si 2.16 1.86 0.00", "O 2.46 0.92 -1.29", "Si -2.31 -0.45 -1.88", "O -1.85 2.25 0.81", "O 0.98 -2.79 0.70", "O -1.50 0.30 2.71", "O -1.23 0.09 -2.97", "O -3.07 0.82 -1.23", "O -1.52 -2.84 1.35", "O 2.01 -1.47 -2.45", "O 1.39 3.17 -0.55", "O -0.48 2.59 -2.41", "Si 3.09 -0.46 -1.80", "Si -3.19 1.84 0.03", "O -0.55 -3.48 -1.09", "O -0.27 2.48 2.74", "Si -0.60 1.45 -3.55", "O 1.97 -1.66 2.92", "Si 1.99 -2.93 1.90", "O 3.84 -1.17 -0.56", "Si 0.45 3.73 -1.74", "O 3.57 2.27 0.69", "O 0.86 1.16 -4.18", "O -4.14 1.15 1.15", "Si -2.27 -0.54 3.81", "Si -3.02 -2.74 1.88", "O -3.32 -1.43 -2.68"]}, "warnings_in_any_run_including_those_set_aside": {"cutoff_below_recommended": "The cutoff of 420 eV is below the recommended 500 eV.", "barrier_in_doubt": "The path is highest at an end point, so it has no barrier, to the accuracy of force_tolerance.", "neb_end_point": "The first end point has a residual force of 22.7 eV/Å, so the barrier from this end point is underestimated."}, "run_times": ["a first look at one charge, with several r²SCAN relaxations side by side, in our DFT code (73 atoms): 201 s on 16 vCPUs (AMD EPYC).", "a stretch of the search, which is many r²SCAN relaxations and elastic bands, in our DFT code, 9 runs (73 to 244 atoms): 669 to 7,975 s each on 16 vCPUs (AMD EPYC).", "r²SCAN single point, in our DFT code, 2 runs (73 atoms): 12 s each on 16 vCPUs (AMD EPYC).", "r²SCAN single point, at the higher cutoff and on the finer mesh, in our DFT code, 7 runs (244 atoms): 39 to 71 s each on 16 vCPUs (AMD EPYC).", "relaxations in r²SCAN and then in HSE06, in our DFT code, 3 runs (73 atoms): 50 to 66 s each on 16 vCPUs (AMD EPYC).", "elastic bands in r²SCAN and then in HSE06, with their ends' relaxations, in our DFT code, 4 runs (73 atoms): 214 to 370 s each on 16 vCPUs (AMD EPYC).", "HSE06 single point, in our DFT code (73 atoms): 31 s on 16 vCPUs (AMD EPYC).", "r²SCAN single points that test a closed shell against spin-polarised states, in our DFT code, 3 runs (73 to 244 atoms): 35 to 115 s each on 16 vCPUs (AMD EPYC)."]}